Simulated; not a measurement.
{"formula": "Sr2IrAu3Sn4", "space_group": "P-4m2", "property": "plasma frequency and Fermi velocity", "method": {"name": "r²SCAN", "program": "Our DFT code and BoltzTraP2 26.3.1", "known_error": "In our tests on 28 metals, its plasma frequencies missed the measured ones by 13% in the median and were mostly too high, most of all in the magnets Fe and FeSn, at 1.7 and 2.6 times the measured."}, "notes": ["BoltzTraP2 interpolated the bands from 544 irreducible k-points. The sums over the Fermi surface are at 300 K, without spin–orbit coupling. The plasma frequency is Drude's, unscreened. All electrons are taken to have one mean free path λ, which isn't calculated. Correlations that make electrons heavier are left out."], "structure": {"cell": {"a": 4.668, "c": 11.219}, "sites": [["Sr", "2g", 0, 0.5, 0.2395], ["Ir", "1a", 0, 0, 0], ["Au", "1b", 0.5, 0.5, 0], ["Au", "2g", 0, 0.5, 0.6412], ["Sn", "1c", 0.5, 0.5, 0.5], ["Sn", "1d", 0, 0, 0.5], ["Sn", "2g", 0, 0.5, 0.8809]], "relaxed_in": "r²SCAN", "starting_structure": "a calculated one from the Alexandria database"}, "values": {"plasma_frequency_eV": 4.78, "rms_fermi_velocity_1e5_m_per_s": 6.71, "resistivity_times_mean_free_path_1e-16_ohm_m2": 15.4, "lowest_plasma_frequency_eV": 2.92, "highest_plasma_frequency_eV": 5.47, "resistivity_times_mean_free_path_along_best_axis_1e-16_ohm_m2": 11.5, "resistivity_times_mean_free_path_along_worst_axis_1e-16_ohm_m2": 48.5}, "ground_state": {"method": "r²SCAN", "program": "our DFT code", "energy_above_hull_meV_per_atom": 72, "magnetic_order": "none"}, "repeats": [{"of": "a sum over the Fermi surface", "report": ["Fermi surface at 300 K, on the structure that our DFT code relaxed, by BoltzTraP2 on VASP's bands in r²SCAN without spin–orbit coupling.", "The plasma frequency is 5.46 eV in the ab plane and 2.87 along c, with a root mean square of 4.76. The root-mean-square velocity is 6.70 × 10⁵ m/s. On its own k-mesh and at 300 K, this sum has 0.47 states per eV and atom at the Fermi level.", "With one mean free path for all electrons, the resistivity times that path is 11.5 × 10⁻¹⁶ Ω m² in the ab plane and 48.2 along c, with a harmonic mean of 15.4.", "Each run chooses its own uniform k-mesh, which here has 17,600 points, so part of any difference from another run may be the mesh's."], "run_times": {"this_calculation": ["BoltzTraP2, band interpolation and Boltzmann transport, 5 runs (10 atoms, 6 bands): from 9 s (544 irreducible k-points) to 23 s (1,386 irreducible k-points) on 4 vCPUs (AMD EPYC), summing to 66 s."]}}], "notes_on_the_results": {"notes": ["The plasma frequency is 5.47 eV in the ab plane and 2.92 along c, with a root mean square of 4.78. On their own k-mesh, these sums have 0.47 states per eV and atom at the Fermi level.", "The resistivity times λ is 11.5 × 10⁻¹⁶ Ω m² in the ab plane and 48.5 along c, with a harmonic mean of 15.4."]}, "run_times": {"this_property": ["Our DFT code, r²SCAN single point with band energies (10 atoms, 196 k-points, bands at 40 k-points): 36 s on 4 vCPUs (Intel Xeon).", "Our DFT code, r²SCAN single point with band energies, 6 runs (10 atoms, 196 k-points): from 10 s (bands at 92 k-points) to 38 s (bands at 320 k-points) on 16 vCPUs (AMD EPYC), summing to 2.6 min.", "BoltzTraP2, band interpolation and Boltzmann transport, 4 runs (10 atoms, 6 bands): from 12 s (40 irreducible k-points) to 16 s (544 irreducible k-points) on 4 vCPUs (AMD EPYC), summing to 53 s.", "Together these used 47 vCPU-minutes."]}}